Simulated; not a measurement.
{"formula": "LiMg2MnO4", "space_group": "I-4m2", "property": "band gap", "method": {"name": "HSE06, without phonons or spin–orbit coupling", "program": "dft", "known_error": "In our tests HSE06 and r²SCAN disagreed on which magnets are half-metals, as on Co₂MnSi and Co₂FeSi, and we have no test of one spin's gap against measurement."}, "notes": ["HSE06 exaggerates a metal's splitting of the spins, and can make a half-metal of one that really has no such gap, or no moments.", "The calculation keeps the crystal's symmetry, so it could miss a gap that needs orbitals or charges to order, or atoms to pair.", "The remaining notes are on the crystal's structure and ground state.", "r²SCAN+U can choose the wrong magnetic order, or give one to a crystal that really has none."], "caution": "The crystal's structure or ground state is in some doubt; see the notes after the results.", "structure": {"cell": {"a": 4.204, "c": 8.155}, "sites": [["Li", "2a", 0, 0, 0], ["Mg", "2b", 0, 0, 0.5], ["Mg", "2c", 0, 0.5, 0.25], ["Mn", "2d", 0, 0.5, 0.75], ["O", "4e", 0, 0, 0.2536], ["O", "4f", 0, 0.5, 0.5116]], "relaxed_in": "r²SCAN+U (U = 1.7 eV on Mn)", "starting_structure": "a calculated one from the Alexandria database"}, "values": {"band_gap_eV": 0.0, "gap_of_one_spin_eV": 4.86, "sizes_of_the_largest_moments_within_atomic_spheres_μB": {"Mn": 3.38}}, "ground_state": {"method": "r²SCAN+U", "program": "dft", "energy_above_hull_meV_per_atom": 44, "band_gap_eV": 0.0, "magnetic_order": "ferromagnetic", "kind_of_order_is_decided_in_this_method": false}, "notes_on_the_results": {"notes": ["It is a half-metal in HSE06: the minority spin has a gap of 4.86 eV, with the Fermi level about 2.5 eV above the gap's lower edge.", "In r²SCAN+U it is a half-metal too.", "The remaining notes are on the crystal's structure and ground state.", "The crystal lies 44 meV per atom above another structure of this formula, one from our own calculations in space group Cmce.", "The magnetic order is undecided, since the lowest states are too close to rank with confidence.", "The Mn ions lie on a symmetry axis and, by a rough count from the net moment, may have their d level partly filled, and no run started from a Jahn–Teller distortion that alternates from ion to ion. So r²SCAN+U could have missed a gap that needs such a distortion, or an order of the orbitals or charges.", "The crystal comes out as a metal with its U, which suits insulators: a U favours moments, and an order of charges or orbitals that would open a gap can be missed."]}, "run_times": {"this_property": ["HSE06 single point with band energies, 2 runs (8 atoms, 245 k-points, bands at 5 k-points, spin-polarised): 32 to 41 s each on 16 vCPUs (Intel Xeon).", "PBEsol+U single point, 2 runs (8 atoms, 32 k-points, spin-polarised): 4 to 6 s each on 4 vCPUs (Intel Xeon).", "PBEsol+U search for the lowest filling of the orbitals (8 atoms, 32 k-points, spin-polarised, light settings): 4 s on 4 vCPUs (Intel Xeon).", "Together these used 20 vCPU-minutes."]}}